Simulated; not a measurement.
{"formula": "ThIr3B2", "space_group": "P6/mmm", "property": "magnetic ground state among collinear orders", "method": {"name": "r²SCAN", "program": "dft", "known_error": "On metals with no moment on V to Ni or in an f shell in our tests, it told rightly whether a magnet has a net moment or is an antiferromagnet in 4 of 7, gave moments to 7 of 18 that have no magnetic order, and made weak magnets' moments several times too large. Its competing phases and elements may have used one too. Put on one zero, their energies agreed within 0.13 meV per atom in nine of ten, but about one magnetic run in fifty ended in another state."}, "notes": ["The moments are spins alone, and a site's is that within a sphere whose radius is about 0.4 of its atom's shortest bond.", "The values with spin–orbit coupling rest on a further run, with no atom moved and the spins started along c. All the others leave it out.", "A real form can lie above another if it is made at high pressure or temperature. DFT can also misrank two forms, as r²SCAN puts rutile above anatase, and hcp Co above bcc."], "caution": "Some of these results are doubtful; see the notes after them.", "structure": {"cell": {"a": 5.467, "c": 3.231}, "sites": [["Th", "1a", 0, 0, 0], ["Ir", "3g", 0.5, 0, 0.5], ["B", "2c", "1/3", "2/3", 0]], "relaxed_in": "r²SCAN", "starting_structure": "a measured one from the Crystallography Open Database"}, "values": {"magnetic_order": "antiferromagnetic", "kind_of_order_is_decided_in_this_method": false, "net_moment_μB_per_formula_unit": 0.0, "site_moments_μB": {"Th": [0.1, -0.1]}, "with_spin_orbit": {"sizes_of_spin_moments_μB": {"Th": 0.14}}, "without_it_on_the_same_k_points": {"sizes_of_spin_moments_μB": {"Th": 0.15}}, "list_of_orders": [{"order": "the ground state's order", "energy_meV_per_magnetic_atom": -14.2}, {"order": "parallel spins", "energy_meV_per_magnetic_atom": -14.2}, {"order": "no moments", "energy_meV_per_magnetic_atom": 0}]}, "ground_state": {"method": "r²SCAN", "program": "dft", "energy_above_hull_meV_per_atom": 23}, "notes_on_the_results": {"notes": ["By their coarse meshes of k-points, the list's energies can be several meV off.", "The crystal lies 23 meV per atom above another structure of this formula, one from our own calculations in space group Ama2.", "The magnetic order is undecided, since the lowest states are too close to rank with confidence. The values are for one of them. Spins are parallel out to 3.23 Å, and opposed in 2/3 of the Th–Th pairs at 5.47 Å and in 2/3 at 6.35 Å. The spins form alternating (100) layers, 4.7 Å apart. Only some starts reach its moments, and DFT often gives such a metal moments that the real one lacks, so this one's may not be real.", "This is the lowest state found from six collinear starts. The list's distances and energies, per Th, are from rougher runs with fewer k-points, on the structure relaxed from parallel spins. With the two compared states relaxed and with the full k-points, this state lies 3.4 meV per Th below parallel spins."]}}